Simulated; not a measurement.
{"title": "H₂S forming from SH and a neighbouring SH, on bare zinc-blende ZnS(110) (after 2 HCl)", "sort": "an anion's removal by a neighbour's proton", "process": "chemical etching, by neutral molecules or atoms in a vacuum, with no ions, light or solvent", "equation": "*SH + *SH → *S + H₂S(g)", "notation": "A star marks an atom that is bound to the rest of the solid, a dot a dangling bond, and (g) one molecule or atom in the gas.", "surface": "bare zinc-blende ZnS(110). The surface had already been through *Zn + *S + HCl(g) → *Zn–Cl + *S–H. Then came *Zn + *S + HCl(g) → *Zn–Cl + *S–H. Each earlier step gave the lowest such product that a search found, whatever its barrier. Their halogens were then tried in other places nearby, which gave no form over 0.1 eV lower.", "series": [{"series": "An anion takes a neighbour's proton and leaves (the earlier steps: 2 × HCl)", "what_changes": "the surface and its site", "here": "bare zinc-blende ZnS(110); SH"}], "method": {"slab": "The slab was cut from the bulk crystal, with 5 atomic layers and a bare, relaxed back. The lowest 2 are held. For this record DFT relaxed all but the 24 held atoms of the slab's 64 (Zn₃₀H₂S₃₀Cl₂), in a periodic cell of 11.39 by 10.74 Å at 90° (1.22 nm²) that is 22.5 Å high.", "dft": "Plane-wave PAW DFT, with a cutoff of 510 eV (around which the plane waves fade out), a 2×2 mesh of k-points shifted from Γ by 0.5 and 0.5 of a step, Gaussian smearing of 0.01 eV and a dipole correction. Each gas is one molecule in a box, at the same cutoff. Structures were converged on r²SCAN+rVV10's own forces, to 0.03 eV/Å unless a doubt says otherwise, by our optimiser, in which a learned potential only chooses the next point. Each energy is then a single point with a search for lower electronic states, magnetic ones included. The values in HSE06-D3(BJ), rev-vdW-DF2, RPBE and ωB97M-V are such single points on r²SCAN+rVV10's structures, and not those methods' own minima or saddles. RPBE has no dispersion term, so can put a state that dispersion binds, as it does a large adsorbed molecule, far too high.", "search": "Paths were searched with the potential PET-MAD (PET-MAD-S 1.6, learned from r²SCAN without spin), with D3(BJ) added. From 2 choices of reacting atoms it relaxed 368 poses with the bonds half made, tried to climb from 7 of them to saddles, and drove the bonds from 30 other starts, and found 15 paths, repeats included. 5 of the lowest paths were then tried in DFT. The record gives the lowest, preferring those without side reactions. Each saddle has a negative curvature in DFT, and was followed down on both sides. A lower path, or another reaction altogether, may exist. Beside those counts, a second search from 22 new starts, with another learned potential, offered DFT two further paths. The lowest product was also sought by a second search, from new starts.", "zero_point_terms": "They are harmonic, from the vibrations of 17 atoms at and around the reacting bonds, with all the others held.", "warnings": "The optimiser's points go through the program's interface for dynamics, which can warn of a trajectory's energy whenever the search jumps to an unrelated structure. A real change of electronic state at a given structure shows against its single point, and is then listed as a doubt."}, "known_errors": ["This sort of step hasn't been checked against measurements. Where 17 saddles from the same search were set against experiments, mostly for small molecules on silicon and metals, r²SCAN+rVV10's energy from the gas was off by 0.38 eV on average (70% of their mean size), and too low in 16.", "In a random 44 steps with a whole barrier, a harder search from another seed moved that by a mean 0.04 eV (3%), and lowered no highest saddle by over 0.05 eV, but in two it found only a barrier 0.3 or 0.5 eV (5 or 48%) higher. Of eight with a partial or stray path, it lowered one by 1.05 eV (75% of those barriers' mean). Of 11 with no barrier, it gave a saddle in one. ", "Energies are electronic ones, extrapolated to no smearing, with no zero-point, thermal or entropy terms and no spin–orbit coupling. They hold for this slab and coverage, and the slab's size wasn't varied for this case.", "A surface that earlier steps prepared may not be in its lowest form. "], "doubts": ["Some of these results are doubtful; see the notes after them."], "reacting_bonds": {"mechanism_searched": "A proton moves from SH to SH, which leaves as H₂S.", "site_and_mechanism": "directly", "bonds_to_form": ["S57–H62"], "bonds_to_break": ["S55–H62"], "bonds_free_to_break_or_stay": ["S57–Zn42", "S57–Zn52", "S57–Zn54"]}, "outcome": "One saddle was found on the path. The step's largest rise is from the surface before the step to the products apart. No H₂S forms on this path, since its S passes an old proton on as it takes the new one, so the path only moves protons. Once what leaves is taken away, Cl63 moves by 3.8 Å and bonds to Zn54 and Zn42. No path with both motions was calculated, and one may rise higher.", "values": [{"quantity": "barrier, for a later part of the step, on a path that forms no H₂S", "definition": "The energy of the saddle less that of the surface before the step. The path itself starts 0.20 eV above the latter, and no barrier between those two was calculated.", "eV": {"r²SCAN+rVV10": 1.4, "HSE06-D3(BJ)": 1.51, "rev-vdW-DF2": 1.32, "RPBE": 1.41, "ωB97M-V": 1.73}, "agreement": "The slab's 4 methods with dispersion span 0.41 eV, or 29% of r²SCAN+rVV10's value.", "zero_point_term_to_add_eV": {"r²SCAN+rVV10": -0.14}}, {"quantity": "reverse barrier, for a part of the step, with further reactions", "definition": "The energy of the saddle less that of the path's end. It isn't that of the equation as written, since other bonds have changed too (in the path's end, Cl63–H64 formed, and S57–H64 parted).", "eV": {"r²SCAN+rVV10": 0.87, "HSE06-D3(BJ)": 0.95, "rev-vdW-DF2": 0.79, "RPBE": 0.77, "ωB97M-V": 1.12}, "agreement": "The slab's 4 methods with dispersion span 0.33 eV, or 38% of r²SCAN+rVV10's value.", "zero_point_term_to_add_eV": {"r²SCAN+rVV10": -0.11}}, {"quantity": "largest rise", "definition": "Each method's own largest rise from one state to a later one, between the reactants and the products, among the states that it calculated. In r²SCAN+rVV10 it's from the surface before the step to the products apart.", "eV": null, "withheld_because": ["Once relaxed, the leaving gas isn't the molecule that is named: it is in several pieces.", "Once relaxed, the leaving gas doesn't have the bonds of the molecule that is named."]}, {"quantity": "reaction energy", "definition": "The energy of the products apart less that of the surface before the step. It's negative where the step releases energy. The surface after was relaxed from this path's end, and may not be in its lowest form.", "eV": null, "withheld_because": ["Once relaxed, the leaving gas isn't the molecule that is named: it is in several pieces.", "Once relaxed, the leaving gas doesn't have the bonds of the molecule that is named."]}, {"quantity": "reaction energy to the lowest product found", "definition": "The same equation's energy, to the lowest product of a separate search over sites and conformers, which a learned potential proposed and DFT relaxed. No path to that product was calculated. This case's series take this value. Its route or site: directly. In it Zn42 is bonded to S47, S45, S36 and Cl63; Zn52 is bonded to S55, S46, Cl61 and Cl63; Zn54 is bonded to S59, S48, Cl61 and Cl63; S55 is bonded to Zn50, Zn52 and Zn40. The lowest product also has Zn42–Cl63, Zn52–Cl63, Zn54–Cl61 and Zn54–Cl63 formed, and Zn51–Cl63 parted, which its energy includes.", "eV": null, "withheld_because": ["Once relaxed, the leaving gas isn't the molecule that is named: it is in several pieces.", "Once relaxed, the leaving gas doesn't have the bonds of the molecule that is named."]}, {"quantity": "reaction energy before anything leaves, with further reactions", "definition": "The energy of the path's end less that of the surface before the step. It isn't that of the equation as written, since other bonds have changed too (in the path's end, Cl63–H64 formed, and S57–H64 parted).", "eV": {"r²SCAN+rVV10": 0.53, "HSE06-D3(BJ)": 0.56, "rev-vdW-DF2": 0.53, "RPBE": 0.64, "ωB97M-V": 0.6}, "agreement": "The slab's 4 methods with dispersion agree on the sign, and span 0.07 eV, or 13% of r²SCAN+rVV10's value. RPBE, without dispersion, has the same sign as r²SCAN+rVV10.", "zero_point_term_to_add_eV": {"r²SCAN+rVV10": -0.03}}, {"quantity": "desorption energy of what leaves, with further reactions", "definition": "The energy of the products apart less that of the path's end. It includes the surface's relaxation afterwards, and no barrier to it was searched for. It isn't that of the equation as written, since other bonds have changed too (in the path's end, Cl63–H64 formed, and S57–H64 parted).", "eV": null, "withheld_because": ["Once relaxed, the leaving gas isn't the molecule that is named: it is in several pieces.", "Once relaxed, the leaving gas doesn't have the bonds of the molecule that is named."]}], "states": {"about": "All of these are r²SCAN+rVV10's, unless a key names another method. An atom's number is its place in the cell, and a bonded neighbour is any atom within about 1.3 times the sum of the covalent radii, which at a saddle can be a mere contact. Energies count from the surface before the step, with any arriving gas far away. An imaginary wavenumber is from DFT's curvature along a direction that the optimiser's model gave, so its size is a lower limit. Stiff vibrations are the harmonic ones above 1300 cm⁻¹, of the atoms around the reacting bonds alone. Atoms' moments are Hirshfeld's. A slab's gap and edges are those of the whole thin slab at its k-points, surface states and underside included, so they aren't the material's own. Those points omit Γ, so they can overstate even the slab's gap, and serve only to compare states. Where a molecule has no bound empty level, its LUMO is a state of its box. The dipole is the whole cell's, and is positive where its positive end is on top.", "in_order": [{"state": "the surface before the step", "is": "a minimum", "energy_eV": 0.0, "lengths_Å": {"S57–H62": 3.91, "S55–H62": 1.36, "S57–Zn42": 2.39, "S57–Zn52": 2.43, "S57–Zn54": 2.31}, "stiff_vibrations_per_cm": [2541, 2552], "bonded_neighbours_Å": {"Zn42": "S45 2.27, S36 2.32, S47 2.32, S57 2.39", "Zn52": "Cl61 2.13, S46 2.30, S55 2.43, S57 2.43", "Zn54": "S59 2.22, S48 2.24, S57 2.31", "S55": "H62 1.36, Zn50 2.31, Zn40 2.39, Zn52 2.43", "S57": "H64 1.36, Zn54 2.31, Zn42 2.39, Zn52 2.43", "H62": "S55 1.36"}, "bader_charges_e": {"Zn42": 0.96, "Zn52": 1.04, "Zn54": 0.94, "S55": -0.54, "S57": -0.54, "H62": 0.12}, "gap_eV": {"r²SCAN+rVV10": 3.43, "HSE06-D3(BJ)": 4.15}, "band_edges_from_the_vacuum_eV": {"r²SCAN+rVV10": {"highest_filled": -7.07, "lowest_empty": -3.63}, "HSE06-D3(BJ)": {"highest_filled": -7.55, "lowest_empty": -3.4}}, "dipole_e_Å": -0.5}, {"state": "the path's start", "is": "a minimum", "energy_eV": 0.2, "lengths_Å": {"S57–H62": 3.7, "S55–H62": 1.36, "S57–Zn42": 2.47, "S57–Zn52": 2.49, "S57–Zn54": 2.37}, "other_bonds_since_the_reactants": "Zn50–Cl61 formed"}, {"state": "the saddle", "is": "a saddle", "energy_eV": 1.4, "lengths_Å": {"S57–H62": 1.57, "S55–H62": 1.82, "S57–Zn42": 2.4, "S57–Zn52": 3.74, "S57–Zn54": 2.45}, "angles_deg": {"S55–H62–S57": 167, "Zn42–S57–H62": 96, "Zn52–S57–H62": 30, "Zn54–S57–H62": 148}, "imaginary_wavenumber_per_cm": 602, "stiff_vibrations_per_cm": [1660], "bonded_neighbours_Å": {"Zn42": "S45 2.27, S36 2.31, S47 2.32, S57 2.40", "Zn52": "S46 2.27, S55 2.28, Cl61 2.30", "Zn54": "S59 2.22, S48 2.24, S57 2.45", "S55": "Zn52 2.28, Zn40 2.29, Zn50 2.56", "S57": "H64 1.45, H62 1.57, Zn42 2.40, Zn54 2.45", "H62": "S57 1.57"}, "bader_charges_e": {"Zn42": 0.95, "Zn52": 1.01, "Zn54": 0.94, "S55": -0.86, "S57": -0.58, "H62": 0.24}, "gap_eV": {"r²SCAN+rVV10": 3.18, "HSE06-D3(BJ)": 3.92}, "dipole_e_Å": -0.26, "other_bonds_since_the_reactants": "Zn50–Cl61 formed"}, {"state": "the path's end", "is": "a minimum", "energy_eV": 0.53, "lengths_Å": {"S57–H62": 1.35, "S55–H62": 3.49, "S57–Zn42": 2.37, "S57–Zn52": 3.52, "S57–Zn54": 2.28}, "stiff_vibrations_per_cm": [1716, 2564], "bonded_neighbours_Å": {"Zn42": "S45 2.30, S47 2.32, S36 2.33, S57 2.37", "Zn52": "S55 2.24, S46 2.27, Cl61 2.29", "Zn54": "S59 2.21, S48 2.25, S57 2.28", "S55": "Zn52 2.24, Zn40 2.27, Zn50 2.38", "S57": "H62 1.35, Zn54 2.28, Zn42 2.37", "H62": "S57 1.35"}, "bader_charges_e": {"Zn42": 0.96, "Zn52": 1.0, "Zn54": 0.92, "S55": -0.92, "S57": -0.46, "H62": 0.0}, "gap_eV": {"r²SCAN+rVV10": 3.43, "HSE06-D3(BJ)": 4.17}, "dipole_e_Å": -0.07, "other_bonds_since_the_reactants": "Zn50–Cl61 and Cl63–H64 formed, and S57–H64 parted"}, {"state": "the surface after the step", "is": "a minimum", "bonded_neighbours_Å": {"Zn42": "S45 2.28, S36 2.30, S47 2.30, Cl63 2.37", "Zn52": "S55 2.21, S46 2.27, Cl61 2.33", "Zn54": "S59 2.19, S48 2.24, Cl63 2.30", "S55": "Zn52 2.21, Zn40 2.24, Zn50 2.33"}, "bader_charges_e": {"Zn42": 1.01, "Zn52": 0.99, "Zn54": 0.97, "S55": -0.9}, "gap_eV": {"r²SCAN+rVV10": 3.44, "HSE06-D3(BJ)": 4.15}, "band_edges_from_the_vacuum_eV": {"r²SCAN+rVV10": {"highest_filled": -6.58, "lowest_empty": -3.15}, "HSE06-D3(BJ)": {"highest_filled": -7.04, "lowest_empty": -2.89}}, "dipole_e_Å": -0.14, "other_bonds_since_the_reactants": "Zn42–Cl63, Zn50–Cl61 and Zn54–Cl63 formed, and Zn51–Cl63 parted"}, {"state": "the leaving gas", "is": "a molecule of H₂S", "lengths_Å": {"S57–H62": 1.34}, "stiff_vibrations_per_cm": [2689], "bonded_neighbours_Å": {"S57": "H62 1.34", "H62": "S57 1.34"}, "bader_charges_e": {"S57": 0.01, "H62": -0.01}, "moments_muB": {"molecule": 2.0, "H64": 1.0, "S57": 0.97}, "homo_lumo_gap_eV": {"r²SCAN+rVV10": 1.23, "HSE06-D3(BJ)": 2.18}}]}, "structures": {"about": "Positions in Å of the reacting groups and the atoms that hold them, with the vacuum along +z. The minima and saddles are r²SCAN+rVV10's. The slab is periodic in its plane, so two bonded atoms may be printed a cell apart.", "the path's start": "S36 9.50 4.06 9.91; Zn40 5.74 2.41 11.52; Zn42 9.44 2.70 11.77; S45 7.67 1.25 11.76; S46 7.56 6.76 11.85; S47 11.40 1.44 11.90; S48 11.37 6.74 11.86; Zn50 3.91 5.30 13.74; Zn52 7.19 5.46 13.69; Zn54 11.56 5.11 13.40; S55 5.68 3.72 13.40; S57 9.37 4.26 13.68; S59 13.39 4.01 13.97; Cl61 5.59 6.28 15.20; H62 6.00 2.96 14.48; Cl63 7.73 1.62 15.37; H64 9.27 3.30 14.64", "the saddle": "S36 9.49 4.06 9.90; Zn40 5.79 2.69 11.80; Zn42 9.46 2.61 11.70; S45 7.62 1.28 11.78; S46 7.55 6.78 11.88; S47 11.41 1.36 11.85; S48 11.37 6.71 11.85; Zn50 3.71 5.15 13.71; Zn52 6.23 6.12 13.61; Zn54 11.46 5.04 13.33; S55 5.93 3.86 13.76; S57 9.29 3.97 13.67; S59 13.25 3.87 13.94; Cl61 4.72 6.57 15.28; H62 7.73 4.09 13.66; Cl63 8.25 1.44 15.44; H64 9.12 2.84 14.56", "the path's end": "S36 9.49 4.05 9.91; Zn40 5.75 2.64 11.73; Zn42 9.52 2.68 11.80; S45 7.66 1.34 11.75; S46 7.54 6.75 11.92; S47 11.43 1.36 11.84; S48 11.39 6.76 11.85; Zn50 3.78 5.11 13.73; Zn52 6.48 5.80 13.68; Zn54 11.55 5.04 13.30; S55 5.70 3.70 13.73; S57 9.54 4.05 13.73; S59 13.31 3.88 13.94; Cl61 4.98 6.50 15.26; H62 8.87 5.02 13.07; Cl63 7.46 1.49 15.45; H64 6.71 2.46 14.81"}, "notes_on_the_results": {"doubts": ["By the path's end, Cl63–H64 formed, and S57–H64 parted too. The equation doesn't show that, and the energies include it.", "The total spin changes between the path's end and the products apart. The crossing between the spin states wasn't calculated, and may lie higher or slow the step.", "By the path's start Cl61 has already moved by over 1 Å, with Zn50–Cl61 formed. No saddle was located for that, and one may lie higher."]}, "run_times": ["search for the lowest product with the learned potential PET-MAD and D3(BJ), 3 runs (62 to 64 atoms): 95 to 166 s each on 16 vCPUs (AMD EPYC, Intel Xeon).", "r²SCAN+rVV10 relaxation, with the learned potential PET-MAD choosing the steps, 13 runs (60 to 64 atoms): 26 to 321 s each on 16 vCPUs (AMD EPYC, Intel Xeon, Intel Xeon 6975P-C).", "r²SCAN+rVV10 single point, with a search for lower electronic states, 18 runs (60 to 64 atoms): 62 to 275 s each on 16 vCPUs (AMD EPYC, Intel Xeon).", "r²SCAN+rVV10 relaxation of a molecule in the DFT code, with the learned potential PET-MAD choosing the steps, 4 runs (2 to 3 atoms): 11 to 66 s each on 8 vCPUs (AMD EPYC).", "r²SCAN+rVV10 single point of a molecule in the DFT code, with a search for lower electronic states, 4 runs (2 to 3 atoms): 14 to 116 s each on 8 vCPUs (AMD EPYC, AMD EPYC 9755).", "relaxations with the learned potential PET-MAD and D3(BJ), 3 runs (61 to 64 atoms): 60 to 230 s each on 8 vCPUs (Intel Xeon).", "search for the step's paths with the learned potential PET-MAD and D3(BJ), 2 runs (64 atoms): 356 to 1,316 s each on 16 vCPUs (AMD EPYC, Intel Xeon).", "starts for a second search with the learned potential PET-MAD and D3(BJ), 2 runs (64 atoms): 163 s each on 8 vCPUs (Intel Xeon).", "searches for saddles and their ends with a learned potential, and not DFT, 2 runs (64 atoms): 9 to 17 s each on one shared H100.", "single points on a second search's paths with the learned potential PET-MAD and D3(BJ), 2 runs (64 atoms): 42 to 56 s each on 4 vCPUs (Intel Xeon).", "r²SCAN+rVV10 search for saddles and their ends in the DFT code, with the learned potential PET-MAD choosing the steps, 2 runs (64 atoms): 699 to 1,600 s each on 16 vCPUs (AMD EPYC, Intel Xeon).", "first guesses at the step's saddles with the learned potential PET-MAD and D3(BJ) (64 atoms): 131 s on 16 vCPUs (Intel Xeon).", "relaxations with a learned potential, and not DFT (61 atoms): 12 s on one shared H100.", "checks of the proposed structures with the learned potential PET-MAD and D3(BJ) (64 atoms): 17 s on 8 vCPUs (Intel Xeon).", "rev-vdW-DF2 single point of a molecule in the DFT code, with a search for lower electronic states, 2 runs (3 atoms): 21 to 42 s each on 8 vCPUs (AMD EPYC).", "RPBE single point of a molecule in the DFT code, with a search for lower electronic states, 2 runs (3 atoms): 14 to 22 s each on 8 vCPUs (AMD EPYC).", "HSE06-D3(BJ) single point of a molecule in the DFT code, with a search for lower electronic states, 2 runs (3 atoms): 17 to 19 s each on 8 vCPUs (AMD EPYC, AMD EPYC 9755).", "ωB97M-V single point of a molecule in the DFT code, with a search for lower electronic states, 2 runs (3 atoms): 50 to 51 s each on 8 vCPUs (AMD EPYC).", "rev-vdW-DF2 single point, with a search for lower electronic states, 2 runs (61 to 64 atoms): 60 to 96 s each on 16 vCPUs (Intel Xeon).", "RPBE single point, with a search for lower electronic states, 2 runs (61 to 64 atoms): 41 to 73 s each on 16 vCPUs (AMD EPYC, Intel Xeon).", "HSE06-D3(BJ) single point, with a search for lower electronic states, 2 runs (61 to 64 atoms): 306 to 692 s each on 16 vCPUs (AMD EPYC, Intel Xeon).", "ωB97M-V single point, with a search for lower electronic states, 2 runs (61 to 64 atoms): 1,272 to 1,397 s each on 16 vCPUs (AMD EPYC).", "r²SCAN+rVV10 force constants by finite differences in the DFT code, 5 runs (61 to 64 atoms): 988 to 1,636 s each on 16 vCPUs (AMD EPYC 9755, Intel Xeon 6975P-C).", "r²SCAN+rVV10 force constants by finite differences in the DFT code, 2 runs (3 atoms): 50 to 211 s each on 8 vCPUs (AMD EPYC).", "rev-vdW-DF2 single points on 3 structures in the DFT code, with a search for lower electronic states (64 atoms): 414 s on 16 vCPUs (Intel Xeon).", "RPBE single points on 3 structures in the DFT code, with a search for lower electronic states (64 atoms): 99 s on 16 vCPUs (AMD EPYC).", "HSE06-D3(BJ) single points on 3 structures in the DFT code, with a search for lower electronic states (64 atoms): 48 s on one H100.", "ωB97M-V single points on 3 structures in the DFT code, with a search for lower electronic states (64 atoms): 110 s on one H100."]}